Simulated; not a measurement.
{"formula": "GaRuF6", "space_group": "R-3", "property": "band gap and magnetic moments under pressure", "method": {"name": "r²SCAN, from cells of slightly less and more volume with the shape and atoms relaxed, at 0 K", "program": "dft", "known_error": "In our tests of r²SCAN on nine mostly stiff crystals without moments, the gap's dE/d ln V was on average 1.0 eV from the measured one and its dE/dP 7 meV per GPa, though a soft crystal's error per GPa can be many times that, and those tests say nothing of a magnet's slopes."}, "notes": ["The remaining notes are on the crystal's structure and ground state.", "r²SCAN can choose the wrong magnetic order, or give one to a crystal that really has none."], "caution": "Some of these results are doubtful; see the notes after them.", "values": {"gap_slope_with_pressure_meV_per_GPa": -9.4, "gap_slope_with_log_volume_eV": 0.42, "least_direct_gap_slope_with_log_volume_eV": 0.39, "log_moment_slope_with_log_volume": 0.13, "hydrostatic_bulk_modulus_GPa": 44.4}, "structure": {"cell": {"a": 4.955, "c": 13.423}, "sites": [["Ga", "3a", 0, 0, 0], ["Ru", "3b", 0, 0, 0.5], ["F", "18f", 0.0107, 0.3638, 0.7474]], "relaxed_in": "r²SCAN", "starting_structure": "a calculated one from the Alexandria database"}, "ground_state": {"method": "r²SCAN", "program": "dft", "energy_above_hull_meV_per_atom": 30, "band_gap_eV": 0.88, "magnetic_order": "ferromagnetic", "kind_of_order_is_decided_in_this_method": false}, "notes_on_the_results": {"notes": ["With 2% less and more volume (steps of 0.02 in ln V), and the shape and atoms relaxed, in the same magnetic order, the pressure changes by +0.94 and −0.83 GPa, which is a bulk modulus of 44.4 GPa. Each 1% of volume changes a by 0.50% and c by −0.01%.", "The r²SCAN gap changes by −11 meV when squeezed and by +6 meV when stretched, so dE/d ln V is 0.42 eV and dE/dP is −9.4 meV per GPa. The two sides differ, so that slope is rough.", "The least direct gap changes by −8 meV when squeezed and by +8 meV when stretched, so its dE/d ln V is 0.39 eV and its dE/dP is −8.8 meV per GPa.", "The integral of the spin density's size, which is 0.14 μB per atom, changes by −0.26% when squeezed and by +0.27% when stretched, so d ln m/d ln V is 0.13. The net moment doesn't change.", "A slope of under 1 eV in the volume is within the method's error, so even its sign is unsure.", "The remaining notes are on the crystal's structure and ground state.", "The magnetic order is undecided, since the lowest states are too close to rank with confidence.", "Without a U, the gap in r²SCAN of a compound with moments on an open d shell can be several times too narrow.", "The ground state leaves out spin–orbit coupling, which is strong on Ru, and can change or remove the moments, and with them the order and any gap."]}, "run_times": {"this_property": ["r²SCAN relaxation in a fixed cell, 5 runs (8 atoms, 432 k-points, spin-polarised): from 6 s (1 step) to 17 s (4 steps) on 16 vCPUs, summing to 59 s.", "r²SCAN single point with band energies, 3 runs (8 atoms, 432 k-points, spin-polarised): from 5 s (bands at 44 k-points) to 6 s (bands at 43 k-points) on 16 vCPUs (AMD EPYC), summing to 17 s.", "Together these used 20 vCPU-minutes."]}}